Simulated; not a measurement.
{"formula": "Pm4N2S3", "space_group": "C2/m", "property": "Bader charges", "method": {"name": "r²SCAN, with Bader's analysis of the density", "program": "our DFT code", "known_error": "In our tests on ten compounds of lanthanides with 4f in the core, our DFT code's charge on the lanthanide was 0.03 to 0.08 e higher than VASP's, and no other element's differed by more."}, "notes": ["A Bader charge is not an oxidation state: in a salt it's usually smaller, and in an alloy it also counts how the atoms share the space.", "Our own script averages the atoms' charges, and gives any maximum of the density on a bond between two like atoms of a non-metal or metalloid to those atoms.", "The remaining notes are on the crystal's structure and ground state.", "Pm is calculated as trivalent, with its 4f electrons held in the core, so their moment and levels are left out. Its PAW file is pslibrary's, regenerated with an added f projector that was set by agreement with VASP.", "The gap in r²SCAN is typically 20 to 30% too narrow, by our tests."], "caution": "The crystal's structure or ground state is in some doubt; see the notes after the results.", "values": {"mean_charges_e": {"Pm": 1.92, "N": -1.75, "S": -1.4}, "mean_basin_volumes_Å3": {"Pm": 18.9, "N": 19.1, "S": 32.1}}, "structure": {"cell": {"a": 13.352, "b": 3.959, "c": 10.225, "beta": 128.94}, "sites": [["Pm", "4i", 0.2447, 0, 0.3531], ["Pm", "4i", 0.4366, 0, 0.1436], ["N", "4i", 0.3539, 0, 0.6399], ["S", "2a", 0, 0, 0], ["S", "4i", 0.1692, 0, 0.7808]], "relaxed_in": "r²SCAN", "starting_structure": "a calculated one from the Alexandria database"}, "ground_state": {"method": "r²SCAN", "program": "our DFT code", "energy_above_hull_meV_per_atom": 0, "magnetic_order_without_4f_moments": "none"}, "notes_on_the_results": {"notes": ["The remaining notes are on the crystal's structure and ground state.", "Learned potentials relaxed some other structures of this formula and put them higher, and DFT didn't calculate them, so one may still be lower."]}, "run_times": {"this_property": ["Our DFT code, r²SCAN single point with Bader charges (9 atoms, 180 k-points): 25 s on 4 vCPUs (Intel Xeon)."]}}